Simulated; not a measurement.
{"material": "amorphous SiO₂/largely crystalline HfO₂ with an oxide layer of 75% Sn and 25% Mo", "family": "dipole layers between amorphous silica and largely crystalline hafnia", "design": {"dopant": "Sn", "codopant": "Mo", "share": 25}, "added_cations_1e14_per_cm2": {"Mo": 1.81, "Sn": 5.44}, "method": "Learned potentials made this structure. NEP89 quenched the two films, and PET-MAD relaxed them, and then, with every mass set to 25 u, melted the middle of the stack at 5000 K, held it at 3200 K for 4.5 ps, cooled it to 1400 K in 9 ps and then to 100 K, and relaxed it. r²SCAN at 500 eV (PAW, Γ point, dipole correction) then relaxed it for up to 12 steps, towards 0.12 eV/Å. Atoms tagged 0 stayed where the potentials put them, and those tagged 2 moved as one body. The undoped stacks' and crystalline oxides' values were calculated beforehand in the DFT code, with the same PAW files. A threshold shift is the vacuum step of a blank, which is the same stack with a layer of HfO₂, less this stack's.", "check_against_measurements": "This method missed its check: for six elements, differences between mean shifts were 0.32 V off, where 0.25 was allowed and predicting no change gives 0.44. That supports a large change's direction, and not its size. The other quantities are unchecked. No measured shift was compared for Mo. No measured shift was compared for Sn.", "limits": "There is no silicon channel, gate metal or fixed charge, and the layer was put at the interface by hand. The potentials have no explicit long-range electrostatics. PET-MAD's energies favour large dipoles more than r²SCAN's do, so it probably exaggerates differences between layers. The slab's free faces can set its gap. The melt's height is fixed by an assumed volume for each oxide, which the added thickness mostly repeats.", "note": "This is one small glass. Its step scatters from glass to glass by 0.6 to 1.2 V, depending on the layer, so only the mean of many is a prediction. A state's shares are as the DFT code divides it among the atoms, and another division would give other shares.", "zero_of_the_shifts": "The blank only adds HfO₂ to HfO₂, which should shift nothing, yet its vacuum step lies 0.26 ± 0.05 V from that of the stack with no layer, for an unknown cause. So the zero of these shifts is unsure by about that much, and those from the blank were mostly more negative than the measured ones. This layer's mean shift is negative from the blank and positive from the stack with no layer, so the calculation doesn't show which way it moves a threshold.", "threshold_shift_of_all_cells_V": {"mean": -0.128, "standard_error": 0.074, "cells": 120, "mean_from_the_stack_with_no_layer": 0.146}, "r2SCAN": {"vacuum_step_hafnia_less_silica_eV": -3.227, "slab_gap_eV": 0.248, "highest_filled_state_shares": {"O": 0.94, "Si": 0.06, "Hf": 0.0, "Sn": 0.0, "Mo": 0.0}, "lowest_empty_state_shares": {"O": 0.44, "Si": 0.01, "Hf": 0.03, "Sn": 0.13, "Mo": 0.39}, "threshold_shift_V": 1.567, "largest_force_left_eV_per_angstrom": 0.089, "dopants": {"Mo": {"effective_coordination_number": 3.77, "oxygen_bond_angstrom": 1.78, "share_of_its_oxygens_on_Si": 0.0, "share_of_its_oxygens_on_Hf": 0.67}, "Sn": {"effective_coordination_number": 4.92, "oxygen_bond_angstrom": 2.038, "share_of_its_oxygens_on_Si": 0.42, "share_of_its_oxygens_on_Hf": 0.5}}, "Si_O_Si_bridges": 43, "oxygens_on_one_Si": 10, "O_O_bonds": 0}, "structure_from_the_learned_potentials": {"cell_angstrom": [10.5, 10.5, 30.0], "elements": "O O O O O O Si O O O O Si O Si O O O O O O Si Si O O O Si O O Si Si O O Si O O O Si Si O O O Si O Si O Si O O O O O Si Si Si O O Si Si O Si O Si O Si O O O Si O O O Si O Hf Hf O O Hf O Hf Hf O O Hf O O Hf O O O O O Hf Hf Hf O O O O O O Hf O Hf O O O Hf O Hf O Hf Hf Hf O O Hf O O O O O O Hf O O O O O O O O Hf O O O Hf Hf O O Hf Hf O O O Sn Sn O O O Sn O Sn Sn O O O Mo O O Sn O O O O Mo O O O O", "tags": "01110010100100101010101110010100001011001011010001100111001001001101110112221122112222222111111122212222122211122111112121111222112112212122211111111111111111111111111111", "positions_angstrom": [[5.513, 0.102, 5.742], [9.526, 0.555, 9.881], [10.181, 7.436, 12.666], [5.245, 6.199, 12.637], [1.048, 9.253, 6.505], [4.401, 6.578, 8.63], [5.455, 3.717, 10.239], [0.268, 1.223, 5.701], [5.35, 0.433, 12.679], [9.171, 1.807, 7.687], [7.974, 6.078, 5.572], [4.133, 0.779, 13.665], [6.774, 4.021, 6.551], [9.333, 6.546, 8.314], [7.933, 0.908, 12.032], [2.059, 8.61, 8.819], [8.794, 9.009, 11.291], [5.366, 3.629, 8.632], [9.423, 6.777, 9.968], [2.837, 3.448, 9.192], [5.107, 7.732, 9.525], [8.251, 4.642, 6.351], [4.134, 4.189, 11.038], [7.913, 6.55, 12.192], [4.11, 10.327, 15.013], [6.03, 10.327, 8.756], [4.247, 4.987, 6.588], [6.361, 10.411, 10.302], [10.263, 1.562, 8.839], [2.45, 8.216, 10.352], [8.074, 7.434, 7.76], [4.642, 2.486, 6.333], [9.298, 1.867, 6.067], [9.106, 3.44, 5.629], [0.016, 0.431, 12.282], [2.879, 0.58, 6.241], [6.387, 0.944, 11.532], [0.479, 6.759, 13.886], [4.71, 0.629, 8.215], [7.489, 8.835, 5.646], [2.664, 0.159, 13.112], [4.408, 0.924, 6.625], [2.234, 6.7, 10.944], [1.574, 0.263, 11.843], [7.22, 0.104, 7.702], [1.282, 3.953, 13.282], [5.75, 8.758, 8.519], [9.016, 5.047, 7.74], [2.831, 7.26, 6.685], [2.122, 1.468, 10.95], [1.629, 9.288, 11.218], [1.318, 0.357, 6.621], [1.547, 7.996, 7.412], [1.803, 2.96, 10.275], [1.983, 7.444, 13.725], [1.55, 3.892, 11.681], [7.268, 7.373, 6.326], [4.265, 6.544, 7.008], [6.299, 7.216, 10.425], [5.257, 3.793, 7.02], [1.049, 0.831, 8.158], [6.494, 6.111, 11.574], [5.643, 7.14, 6.366], [7.098, 10.354, 6.09], [5.88, 2.308, 10.898], [4.042, 8.469, 10.504], [0.276, 7.023, 7.694], [9.184, 0.077, 11.382], [0.284, 5.161, 13.608], [0.279, 2.848, 9.66], [8.124, 0.929, 5.429], [9.086, 7.422, 11.46], [0.585, 2.144, 18.739], [0.48, 1.818, 24.141], [0.481, 7.073, 24.139], [5.734, 2.971, 24.562], [0.269, 7.281, 18.468], [3.956, 0.397, 17.106], [9.235, 8.222, 24.564], [9.232, 9.658, 23.035], [0.426, 0.821, 20.393], [3.958, 9.609, 18.909], [2.226, 8.22, 24.565], [7.48, 7.074, 24.144], [7.48, 0.568, 22.554], [3.98, 0.568, 22.552], [2.231, 4.407, 23.042], [5.731, 8.222, 24.571], [9.231, 5.78, 24.512], [7.452, 1.878, 18.016], [5.699, 1.906, 20.13], [2.23, 4.598, 20.9], [5.917, 8.72, 19.107], [2.026, 8.616, 18.85], [7.457, 0.883, 20.51], [2.053, 4.172, 16.766], [7.484, 3.295, 22.748], [3.981, 5.82, 22.557], [0.484, 5.811, 22.559], [9.283, 9.942, 20.927], [0.482, 3.285, 22.75], [3.98, 7.07, 24.143], [5.728, 0.53, 24.509], [2.23, 9.655, 23.034], [4.095, 4.348, 18.942], [0.481, 8.535, 22.741], [2.234, 5.778, 24.514], [5.732, 4.411, 23.038], [0.216, 6.922, 15.498], [3.857, 0.619, 20.44], [5.192, 7.292, 20.246], [5.73, 9.659, 23.04], [9.235, 4.409, 23.041], [7.588, 5.755, 20.389], [9.396, 7.228, 20.7], [9.261, 4.716, 20.874], [2.206, 3.289, 19.199], [5.691, 9.943, 20.876], [2.229, 2.967, 24.57], [0.907, 2.618, 14.077], [3.981, 3.293, 22.753], [5.39, 7.363, 17.516], [2.189, 1.937, 20.756], [4.021, 5.77, 20.494], [5.803, 4.799, 20.963], [9.23, 0.528, 24.508], [3.982, 8.542, 22.754], [0.48, 0.561, 22.556], [4.682, 5.03, 15.937], [9.109, 1.946, 20.231], [7.48, 5.821, 22.56], [0.685, 4.726, 18.902], [9.214, 8.602, 19.249], [9.231, 2.97, 24.567], [5.729, 5.78, 24.512], [5.906, 10.178, 17.3], [7.481, 1.824, 24.137], [0.486, 6.008, 20.445], [7.48, 8.542, 22.753], [2.23, 0.526, 24.506], [3.98, 1.82, 24.138], [9.239, 3.031, 18.262], [2.2, 9.856, 20.776], [2.438, 1.589, 16.177], [9.564, 4.407, 16.919], [3.468, 3.347, 15.589], [0.593, 5.666, 17.027], [3.471, 1.62, 18.679], [9.467, 1.542, 16.7], [2.544, 9.359, 16.906], [2.389, 9.065, 14.857], [7.526, 7.376, 19.077], [3.419, 5.625, 12.12], [0.569, 1.323, 15.554], [4.048, 7.696, 15.13], [0.424, 9.837, 18.947], [4.935, 2.426, 16.774], [4.174, 6.642, 16.504], [8.736, 9.328, 17.035], [0.638, 9.992, 14.912], [5.746, 3.154, 18.525], [6.635, 4.713, 10.774], [7.408, 4.279, 18.894], [2.754, 4.591, 13.806], [4.135, 2.336, 14.013], [7.71, 0.242, 16.846], [2.308, 7.081, 20.172], [2.634, 6.76, 17.433], [7.594, 9.961, 19.131], [7.454, 0.44, 15.203]]}, "structure_after_r2SCAN": {"cell_angstrom": [10.5, 10.5, 30.0], "elements": "O O O O O O Si O O O O Si O Si O O O O O O Si Si O O O Si O O Si Si O O Si O O O Si Si O O O Si O Si O Si O O O O O Si Si Si O O Si Si O Si O Si O Si O O O Si O O O Si O Hf Hf O O Hf O Hf Hf O O Hf O O Hf O O O O O Hf Hf Hf O O O O O O Hf O Hf O O O Hf O Hf O Hf Hf Hf O O Hf O O O O O O Hf O O O O O O O O Hf O O O Hf Hf O O Hf Hf O O O Sn Sn O O O Sn O Sn Sn O O O Mo O O Sn O O O O Mo O O O O", "tags": "01110010100100101010101110010100001011001011010001100111001001001101110112221122112222222111111122212222122211122111112121111222112112212122211111111111111111111111111111", "positions_angstrom": [[5.513, 0.102, 5.742], [9.568, 0.518, 9.873], [10.185, 7.428, 12.612], [5.14, 6.099, 12.372], [1.048, 9.253, 6.505], [4.401, 6.578, 8.63], [5.685, 3.596, 10.19], [0.268, 1.223, 5.701], [5.428, 0.569, 12.489], [9.171, 1.807, 7.687], [7.974, 6.078, 5.572], [4.254, 0.879, 13.497], [6.774, 4.021, 6.551], [9.333, 6.546, 8.314], [8.058, 0.777, 12.094], [2.059, 8.61, 8.819], [8.832, 8.954, 11.22], [5.366, 3.629, 8.632], [9.413, 6.702, 9.966], [2.837, 3.448, 9.192], [5.142, 7.723, 9.514], [8.251, 4.642, 6.351], [4.45, 3.662, 11.238], [7.884, 6.548, 12.203], [4.318, 10.43, 14.836], [6.03, 10.327, 8.756], [4.247, 4.987, 6.588], [6.434, 10.319, 10.287], [10.263, 1.562, 8.839], [2.495, 8.136, 10.319], [8.074, 7.434, 7.76], [4.642, 2.486, 6.333], [9.298, 1.867, 6.067], [9.106, 3.44, 5.629], [0.104, 0.329, 12.269], [2.879, 0.58, 6.241], [6.595, 0.916, 11.431], [0.54, 6.826, 13.811], [4.71, 0.629, 8.215], [7.489, 8.835, 5.646], [2.767, 0.185, 13.029], [4.408, 0.924, 6.625], [2.273, 6.595, 10.842], [1.637, 0.203, 11.763], [7.22, 0.104, 7.702], [1.367, 4.001, 13.238], [5.75, 8.758, 8.519], [9.016, 5.047, 7.74], [2.831, 7.26, 6.685], [2.126, 1.423, 10.882], [1.71, 9.2, 11.236], [1.318, 0.357, 6.621], [1.547, 7.996, 7.412], [1.808, 2.903, 10.183], [1.994, 7.56, 13.679], [1.684, 3.9, 11.633], [7.268, 7.373, 6.326], [4.265, 6.544, 7.008], [6.385, 7.25, 10.367], [5.257, 3.793, 7.02], [1.049, 0.831, 8.158], [6.506, 6.107, 11.482], [5.643, 7.14, 6.366], [7.098, 10.354, 6.09], [6.479, 2.275, 10.629], [4.073, 8.419, 10.51], [0.276, 7.023, 7.694], [9.278, -0.006, 11.359], [0.392, 5.218, 13.564], [0.24, 2.828, 9.709], [8.124, 0.929, 5.429], [9.07, 7.374, 11.429], [0.851, 2.157, 18.458], [0.756, 1.887, 23.863], [0.757, 7.142, 23.861], [6.009, 3.04, 24.284], [0.557, 7.289, 18.228], [4.202, 0.505, 16.853], [9.511, 8.292, 24.286], [9.508, 9.727, 22.757], [0.705, 0.858, 20.118], [4.219, 9.723, 18.647], [2.502, 8.29, 24.287], [7.756, 7.143, 23.866], [7.756, 0.638, 22.276], [4.256, 0.638, 22.274], [2.507, 4.476, 22.764], [6.007, 8.291, 24.293], [9.507, 5.849, 24.234], [7.673, 1.924, 17.915], [5.944, 2.009, 19.934], [2.483, 4.652, 20.613], [6.19, 8.816, 18.757], [2.342, 8.665, 18.613], [7.713, 0.952, 20.206], [2.292, 4.279, 16.655], [7.76, 3.364, 22.469], [4.257, 5.889, 22.279], [0.76, 5.88, 22.281], [9.562, 9.98, 20.654], [0.758, 3.355, 22.472], [4.256, 7.14, 23.865], [6.004, 0.6, 24.231], [2.506, 9.725, 22.756], [4.361, 4.397, 18.704], [0.757, 8.604, 22.463], [2.51, 5.847, 24.235], [6.008, 4.48, 22.76], [0.246, 6.967, 15.423], [4.135, 0.702, 20.173], [5.295, 7.387, 19.765], [6.006, 9.728, 22.762], [9.511, 4.478, 22.763], [7.864, 5.81, 20.125], [9.661, 7.27, 20.432], [9.512, 4.753, 20.618], [2.446, 3.348, 18.917], [5.988, 10.005, 20.588], [2.505, 3.037, 24.292], [0.903, 2.659, 13.962], [4.257, 3.363, 22.475], [5.827, 7.599, 17.043], [2.444, 1.993, 20.49], [4.26, 5.837, 20.205], [6.067, 4.926, 20.697], [9.506, 0.597, 24.23], [4.258, 8.611, 22.476], [0.756, 0.631, 22.278], [4.92, 5.172, 15.688], [9.401, 1.992, 20.027], [7.756, 5.89, 22.282], [0.827, 4.72, 18.688], [9.493, 8.646, 18.981], [9.507, 3.039, 24.289], [6.005, 5.849, 24.234], [6.153, 10.345, 17.101], [7.757, 1.894, 23.859], [0.751, 6.063, 20.182], [7.756, 8.612, 22.475], [2.506, 0.595, 24.228], [4.256, 1.89, 23.86], [9.469, 3.092, 18.088], [2.483, 9.915, 20.521], [2.653, 1.742, 16.012], [9.797, 4.37, 16.662], [3.695, 3.518, 15.382], [0.768, 5.675, 16.813], [3.766, 1.734, 18.445], [9.64, 1.573, 16.568], [2.797, 9.448, 16.687], [2.542, 9.168, 14.661], [7.769, 7.45, 18.868], [3.458, 5.252, 11.693], [0.781, 1.406, 15.46], [4.221, 7.818, 14.79], [0.709, 9.857, 18.684], [5.188, 2.561, 16.525], [4.505, 6.832, 16.19], [8.928, 9.341, 16.741], [0.795, 10.066, 14.908], [5.992, 3.215, 18.28], [6.724, 4.763, 10.631], [7.658, 4.358, 18.636], [2.846, 4.601, 13.725], [4.257, 2.421, 13.85], [7.986, 0.316, 16.614], [2.532, 7.14, 19.969], [3.071, 6.903, 17.264], [7.903, 10.021, 18.844], [7.651, 0.535, 14.993]]}, "run_times": ["melt and quench of 2 cells with the learned potential PET-MAD, 64 runs (170 atoms): 3,435 to 5,877 s each on 4 vCPUs (AMD EPYC, Intel Xeon).", "r²SCAN relaxation, 128 runs (170 atoms): 149 to 1,060 s each on 16 vCPUs (AMD EPYC, Intel Xeon).", "HSE06 single point, 3 runs (170 atoms): 478 to 799 s each on 16 vCPUs (AMD EPYC, Intel Xeon)."]}